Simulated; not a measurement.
{"title": "HF splitting its H–F bond, from starts over Y and O, on bare bixbyite Y₂O₃(111)", "sort": "an etchant's dissociation", "process": "chemical etching, by neutral molecules or atoms in a vacuum, with no ions, light or solvent", "equation": "the surface + HF(g) → F (on 3 Y) + H (on 1 O)", "notation": "A star marks an atom that is bound to the rest of the solid, a dot a dangling bond, and (g) one molecule or atom in the gas.", "surface": "bare bixbyite Y₂O₃(111).", "molecules": ["HF, hydrogen fluoride"], "series": [{"series": "A molecule parts over two of the surface's atoms (the proton's relay: none; the surface: bare bixbyite Y₂O₃(111); the atoms to which its halves are drawn: Y and O)", "what_changes": "the etchant", "here": "HF"}, {"series": "A molecule parts over two of the surface's atoms (the etchant: HF; the proton's relay: none; the atoms to which its halves are drawn: a cation and O)", "what_changes": "the surface and its site", "here": "bare bixbyite Y₂O₃(111); Y and O"}, {"series": "A molecule parts over two of the surface's atoms (the etchant: HF; the proton's relay: none; the surface: bare bixbyite Y₂O₃(111); the atoms to which its halves are drawn: Y and O; the earlier steps' gas: HF)", "what_changes": "the number of earlier steps on that atom", "here": "0"}], "method": {"slab": "The slab was cut from the bulk crystal, with 3 trilayers, of which the lowest is held. Its back is bare and relaxed. For this record DFT relaxed all but the 40 held atoms of the slab's 120 (Y₄₈O₇₂), in a periodic cell of 14.97 by 14.97 Å at 120° (1.94 nm²) that is 22.5 Å high.", "dft": "Plane-wave PAW DFT, with a cutoff of 570 eV (around which the plane waves fade out), the Γ point alone, Gaussian smearing of 0.01 eV and a dipole correction. Each gas is one molecule in a box, at the same cutoff. Structures were converged on r²SCAN+rVV10's own forces, to 0.03 eV/Å unless a doubt says otherwise, by our optimiser, in which a learned potential only chooses the next point. Each energy is then a single point with a search for lower electronic states, magnetic ones included. The values in HSE06-D3(BJ), rev-vdW-DF2, RPBE and ωB97M-V are such single points on r²SCAN+rVV10's structures, and not those methods' own minima or saddles. RPBE has no dispersion term, so can put a state that dispersion binds, as it does a large adsorbed molecule, far too high.", "search": "Paths were searched with the potential PET-MAD (PET-MAD-S 1.6, learned from r²SCAN without spin), with D3(BJ) added. From 10 choices of reacting atoms it relaxed 80 poses with the bonds half made, tried to climb from 16 of them to saddles, and drove the bonds from 10 other starts, and found 10 paths, repeats included. The choices were of these sorts: over two bonded atoms; over two atoms that aren't bonded. One of the lowest paths was then tried in DFT. A lower path, or another reaction altogether, may exist. Any barrier between the gas and the path's start wasn't searched for in DFT. Beside those counts, a second search from 33 new starts, with another learned potential, offered DFT one further path.", "zero_point_terms": "They are harmonic, from the vibrations of 12 atoms at and around the reacting bonds, with all the others held."}, "known_errors": ["This sort of step hasn't been checked against measurements. Where 17 saddles from the same search were set against experiments, mostly for small molecules on silicon and metals, r²SCAN+rVV10's energy from the gas was off by 0.38 eV on average (70% of their mean size), and too low in 16.", "In a random 44 steps with a whole barrier, a harder search from another seed moved that by a mean 0.04 eV (3%), and lowered no highest saddle by over 0.05 eV, but in two it found only a barrier 0.3 or 0.5 eV (5 or 48%) higher. Of eight with a partial or stray path, it lowered one by 1.05 eV (75% of those barriers' mean). Of 11 with no barrier, it gave a saddle in one. ", "Energies are electronic ones, extrapolated to no smearing, with no zero-point, thermal or entropy terms and no spin–orbit coupling. They hold for this slab and coverage, and the slab's size wasn't varied for this case."], "reacting_bonds": {"mechanism_searched": "The molecule's F is drawn towards Y, but may end elsewhere. Its H is drawn towards O, but may end elsewhere.", "site_and_mechanism": "over two atoms that aren't bonded", "bonds_to_break": ["F121–H122"], "pairs_that_the_search_drew_together": ["Y103–F121", "O119–H122"]}, "outcome": "No barrier was found along this path. DFT followed it downhill to the reacted state. It starts 0.34 eV below the reactants apart, with the gas's nearest atom 2.5 Å from one of the surface's.", "values": [{"quantity": "barrier from the path's start to its end", "definition": "No saddle was found, in r²SCAN+rVV10. The other methods didn't test that.", "eV": {"r²SCAN+rVV10": 0.0}}, {"quantity": "reaction energy", "definition": "The energy of the path's end less that of the reactants apart. It's negative where the step releases energy. The product is the minimum in which this path ends, and may not be the lowest.", "eV": {"r²SCAN+rVV10": -3.07, "HSE06-D3(BJ)": -2.92, "rev-vdW-DF2": -2.82, "RPBE": -2.47, "ωB97M-V": -3.18}, "agreement": "The slab's 4 methods with dispersion agree on the sign, and span 0.36 eV, or 12% of r²SCAN+rVV10's value. RPBE, without dispersion, has the same sign as r²SCAN+rVV10.", "zero_point_term_to_add_eV": {"r²SCAN+rVV10": 0.07}}], "notes": ["A separate search over sites and conformers found no product of this equation alone that lies more than 0.05 eV below this path's."], "states": {"about": "All of these are r²SCAN+rVV10's, unless a key names another method. An atom's number is its place in the cell, and a bonded neighbour is any atom within about 1.3 times the sum of the covalent radii, which at a saddle can be a mere contact. Energies count from the surface before the step, with any arriving gas far away. Stiff vibrations are the harmonic ones above 1300 cm⁻¹, of the atoms around the reacting bonds alone. A slab's gap and edges are those of the whole thin slab at its k-points, surface states and underside included, so they aren't the material's own. Where a molecule has no bound empty level, its LUMO is a state of its box. The dipole is the whole cell's, and is positive where its positive end is on top.", "in_order": [{"state": "the surface before the step", "is": "a minimum", "bonded_neighbours_Å": {"Y103": "O83 2.17, O118 2.18, O115 2.23, O85 2.26, O88 2.30", "O119": "Y105 2.18, Y98 2.20, Y100 2.21"}, "bader_charges_e": {"Y103": 2.18, "O119": -1.44}, "gap_eV": {"r²SCAN+rVV10": 3.51, "HSE06-D3(BJ)": 4.38}, "band_edges_from_the_vacuum_eV": {"r²SCAN+rVV10": {"highest_filled": -5.7, "lowest_empty": -2.19}, "HSE06-D3(BJ)": {"highest_filled": -6.37, "lowest_empty": -1.99}}, "dipole_e_Å": 0.0}, {"state": "the arriving gas", "is": "a molecule of HF", "lengths_Å": {"F121–H122": 0.92}, "stiff_vibrations_per_cm": [4095], "bonded_neighbours_Å": {"F121": "H122 0.92", "H122": "F121 0.92"}, "bader_charges_e": {"F121": -0.72, "H122": 0.72}, "homo_lumo_gap_eV": {"r²SCAN+rVV10": 9.73, "HSE06-D3(BJ)": 10.74}}, {"state": "the path's start", "is": "no minimum, but the point from which DFT's free relaxation began, as the potential's search placed it", "energy_eV": -0.34, "lengths_Å": {"F121–H122": 0.93, "Y103–F121": 4.28, "O119–H122": 2.48}}, {"state": "the path's end", "is": "a minimum", "energy_eV": -3.07, "lengths_Å": {"F121–H122": 3.92, "Y103–F121": 7.38, "O119–H122": 0.96}, "stiff_vibrations_per_cm": [3833], "bonded_neighbours_Å": {"Y103": "O83 2.19, O118 2.19, O115 2.23, O85 2.24, O88 2.30", "O119": "H122 0.96, Y98 2.40, Y100 2.41, Y105 2.44", "F121": "Y105 2.40, Y102 2.44, Y94 2.67", "H122": "O119 0.96"}, "bader_charges_e": {"Y103": 2.18, "O119": -1.36, "F121": -0.86, "H122": 0.57, "sum over the atoms from the gas": -0.29}, "gap_eV": {"r²SCAN+rVV10": 3.52, "HSE06-D3(BJ)": 4.39}, "dipole_e_Å": 0.14, "other_bonds_since_the_reactants": "Y94–F121, Y102–F121 and Y105–F121 formed"}]}, "structures": {"about": "Positions in Å of the reacting groups and the atoms that hold them, with the vacuum along +z. The minima and saddles are r²SCAN+rVV10's. The slab is periodic in its plane, so two bonded atoms may be printed a cell apart.", "the path's start": "O83 13.21 0.94 11.96; O85 11.09 -1.83 12.23; O88 9.46 0.74 12.40; Y94 14.63 6.29 12.78; Y98 13.32 3.10 13.00; Y100 14.95 -0.02 13.28; Y102 11.33 -6.44 13.00; Y103 11.56 0.18 13.15; Y105 16.80 2.84 13.18; O115 11.37 2.33 13.71; O118 13.15 -1.03 14.03; O119 14.94 2.06 14.12; F121 13.19 1.32 16.95; H122 13.73 1.51 16.21", "the path's end": "O83 13.25 0.96 11.96; O85 11.13 -1.83 12.23; O88 9.48 0.74 12.39; Y94 14.75 6.21 12.87; Y98 13.27 3.13 12.89; Y100 14.99 -0.07 13.17; Y102 11.15 -6.54 13.11; Y103 11.58 0.17 13.12; Y105 16.92 3.06 13.25; O115 11.39 2.32 13.71; O118 13.18 -1.02 14.01; O119 14.93 2.08 14.26; F121 16.83 5.24 14.25; H122 14.74 2.06 15.20"}, "run_times": ["search for the step's paths with the learned potential PET-MAD and D3(BJ) (122 atoms): 1,249 s on 16 vCPUs (Intel Xeon).", "starts for a second search with the learned potential PET-MAD and D3(BJ) (122 atoms): 254 s on 8 vCPUs (Intel Xeon).", "searches for saddles and their ends with a learned potential, and not DFT (122 atoms): 30 s on one shared H100.", "single points on a second search's paths with the learned potential PET-MAD and D3(BJ) (122 atoms): 55 s on 4 vCPUs (AMD EPYC).", "r²SCAN+rVV10 relaxation, with the learned potential PET-MAD choosing the steps, 3 runs (120 to 122 atoms): 80 to 82 s each on 16 vCPUs (Intel Xeon, Intel Xeon 6975P-C).", "r²SCAN+rVV10 single point, with a search for lower electronic states, 5 runs (120 to 122 atoms): 154 to 415 s each on 16 vCPUs (Intel Xeon, Intel Xeon 6975P-C).", "r²SCAN+rVV10 relaxation of a molecule in the DFT code, with the learned potential PET-MAD choosing the steps (2 atoms): 11 s on 8 vCPUs (AMD EPYC).", "r²SCAN+rVV10 single point of a molecule in the DFT code, with a search for lower electronic states (2 atoms): 17 s on 8 vCPUs (AMD EPYC).", "r²SCAN+rVV10 search for saddles and their ends in the DFT code, with the learned potential PET-MAD choosing the steps (122 atoms): 930 s on 16 vCPUs (Intel Xeon).", "search for the lowest product with the learned potential PET-MAD and D3(BJ) (122 atoms): 440 s on 16 vCPUs (AMD EPYC).", "rev-vdW-DF2 single point of a molecule in the DFT code, with a search for lower electronic states (2 atoms): 9 s on 8 vCPUs (AMD EPYC).", "RPBE single point of a molecule in the DFT code, with a search for lower electronic states (2 atoms): 6 s on 8 vCPUs (AMD EPYC).", "HSE06-D3(BJ) single point of a molecule in the DFT code, with a search for lower electronic states (2 atoms): 12 s on 8 vCPUs (AMD EPYC).", "ωB97M-V single point of a molecule in the DFT code, with a search for lower electronic states (2 atoms): 30 s on 8 vCPUs (AMD EPYC).", "rev-vdW-DF2 single point, with a search for lower electronic states, 2 runs (120 to 122 atoms): 81 to 102 s each on 16 vCPUs (AMD EPYC, Intel Xeon).", "RPBE single point, with a search for lower electronic states, 2 runs (120 to 122 atoms): 50 to 88 s each on 16 vCPUs (AMD EPYC, Intel Xeon).", "HSE06-D3(BJ) single point, with a search for lower electronic states, 2 runs (120 to 122 atoms): 551 to 628 s each on 16 vCPUs (AMD EPYC, Intel Xeon).", "ωB97M-V single point, with a search for lower electronic states, 2 runs (120 to 122 atoms): 1,718 to 3,194 s each on 16 vCPUs (AMD EPYC, AMD EPYC 9755).", "r²SCAN+rVV10 force constants by finite differences in the DFT code, 2 runs (120 to 122 atoms): 813 to 1,594 s each on 16 vCPUs (AMD EPYC).", "r²SCAN+rVV10 force constants by finite differences in the DFT code (2 atoms): 25 s on 8 vCPUs (AMD EPYC)."]}